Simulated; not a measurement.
{"formula": "MgZn7O8", "space_group": "P3m1", "property": "surface energy and band edges", "of": {"face": "(1 0 -1 0)", "terminations": ["Zn2O2, with Zn2O2 at 0.94 Å and Zn2O2 at 2.81 Å beneath it as cut", "MgZnO2, with Zn2O2 at 0.93 Å beneath it as cut"]}, "method": {"name": "r²SCAN on a slab, with HSE06 for the band edges that are marked so", "program": "dft", "known_error": "In our tests on ten faces, ionisation energies were on average 0.4 eV off in HSE06 and 0.8 in r²SCAN, and up to 1.1 and 1.7 too low (MgO), and seven faces' affinities 0.3 and 0.4 eV off on average, and up to 0.9 and 1.2; the surface energy is untested."}, "notes": ["The band edges are the crystal's own, and leave out the face's states in the gap, which either side may hold.", "The cut breaks 8.9 Zn–O (1.97 to 1.98 Å) and 3.0 Mg–O (1.96 Å) bonds per nm², for the two new faces together.", "The slab's two sides differ, so its energy and stress are their means, and any pair of numbers is in the order of the terminations.", "The slab is bare and stoichiometric. A learned potential (PET-OMat) chose its cut and starting positions, from which r²SCAN relaxed it, with its middle held. A reconstruction may have been missed.", "The remaining notes are on the crystal's structure and ground state.", "The gap of an oxide of Zn, Cd, In or tetravalent Sn in r²SCAN is often half the real one."], "caution": "Some of these results are doubtful; see the notes after them.", "values": {"mean_surface_energy_J_per_m2": 1.19, "ionisation_energy_eV": [6.33, 5.66], "electron_affinity_eV": [4.78, 4.11], "ionisation_energy_hse06_eV": [7.13, 6.51], "electron_affinity_hse06_eV": [4.31, 3.69], "filled_surface_states_above_valence_top_eV": 0.46, "mean_tensile_surface_stress_averaged_over_directions_N_per_m": -1.3, "outer_atoms_move_out_from_slab_middle_A": [{"O": -0.04, "Zn": -0.33}, {"Zn": -0.38, "O": -0.03, "Mg": -0.19}]}, "structure": {"cell": {"a": 6.478, "c": 5.199}, "sites": [["Mg", "1a", 0, 0, 0], ["Zn", "1b", "1/3", "2/3", 0.4987], ["Zn", "3d", 0.5007, 0.4993, 0.998], ["Zn", "3d", 0.8332, 0.1668, 0.5005], ["O", "1a", 0, 0, 0.3792], ["O", "1b", "1/3", "2/3", 0.8799], ["O", "3d", 0.5001, 0.4999, 0.3796], ["O", "3d", 0.8342, 0.1658, 0.8809]], "relaxed_in": "r²SCAN", "starting_structure": "a calculated one from the Materials Project", "slab": {"atoms": 48, "thickness_A": 16.8, "surface_cell": {"a": 5.2, "b": 6.48, "gamma": 90.0}}}, "ground_state": {"method": "r²SCAN", "program": "dft", "energy_above_hull_meV_per_atom": 12, "magnetic_order": "none"}, "notes_on_the_results": {"notes": ["The surface stress isn't converged with thickness: a thinner slab gives -0.9 N/m.", "Another cut of this face gives 1.13 J/m², as the mean of its two sides."]}, "run_times": {"this_property": ["The learned potential PET-OMat, first guess at the structure, which DFT may not use (16 atoms): 9 s on 4 vCPUs (Intel Xeon).", "The learned potential PET-OMat, screening and relaxations of candidate slabs, 3 runs (at most 128 atoms): from 43 s (1 face) to 7.8 min (12 faces) on 16 vCPUs, summing to 9.6 min.", "r²SCAN single point, 18 runs (cell with vacuum): from 20 s (48 atoms, 16 k-points) to 1.8 min (128 atoms, 8 k-points) on 16 vCPUs (AMD EPYC), summing to 14 min.", "r²SCAN single point, 8 runs: from 14 s (16 atoms, 80 k-points) to 2.9 min (80 atoms, 8 k-points, cell with vacuum) on 4 vCPUs, summing to 5.5 min.", "r²SCAN relaxation in a fixed cell, 2 runs (32 atoms, 12 k-points, cell with vacuum, 4 steps): 28 to 46 s each on 4 vCPUs.", "r²SCAN relaxation in a fixed cell, 10 runs (cell with vacuum): from 27 s (48 atoms, 12 k-points, 5 steps) to 75 s (128 atoms, 4 k-points, 5 steps) on 16 vCPUs, summing to 8.2 min.", "r²SCAN single point with band energies, 6 runs (bands at 22 k-points, cell with vacuum): from 51 s (48 atoms, 16 k-points) to 4.8 min (128 atoms, 8 k-points) on 16 vCPUs (AMD EPYC), summing to 15 min.", "r²SCAN single point with band energies, 2 runs (16 atoms, bands at 1 k-point): 12 s (60 k-points) and 12 s (48 k-points) on 4 vCPUs (AMD EPYC).", "HSE06 single point (16 atoms, 60 k-points): 14 s on 16 vCPUs (AMD EPYC).", "HSE06 single point, 6 runs (cell with vacuum): from 2.9 min (32 atoms, 6 k-points) to 33 min (80 atoms, 3 k-points) on 16 vCPUs (AMD EPYC), summing to 1.9 h.", "Together these used 43 vCPU-hours.", "These runs were for 6 cuts of its faces together."]}}